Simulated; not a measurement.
{"formula": "CeFe4P12", "space_group": "Im-3", "property": "the elastic constants, and the bulk, shear and Young's moduli", "method": {"name": "small strains, starting from the crystal as relaxed in PBE", "program": "our DFT code", "run_in": "PBE", "as_run": ["Our DFT code strained the relaxed crystal, in PBE."], "in_general": "The cell is strained slightly along each independent direction, its atoms are relaxed, and the elastic constants are read from the stresses, in the ground state's own method and magnetic order. The moduli are Hill's means for a dense polycrystal at 0 K. They say how a perfect crystal gives at first, and nothing of when it yields or breaks. Our DFT code, VASP or ABINIT gives the forces and stresses, and our own scripts fit the constants to them. Outside our DFT code they also relax the atoms, and they correct VASP's stress for its cutoff."}, "notes": ["Our DFT code strained the relaxed crystal, in PBE."], "structure": {"cell": {"a": 7.787}, "sites": [["Ce", "2a", 0, 0, 0], ["Fe", "8c", 0.25, 0.25, 0.25], ["P", "24g", 0, 0.1517, 0.3508]], "relaxed_in": "PBE", "starting_structure": "a calculated one from the Materials Project"}, "values": {"bulk_modulus_in_GPa": 160, "shear_modulus_in_GPa": 133, "Young's_modulus_in_GPa": 312}, "notes_on_the_results": {"notes": ["Elastic constants in GPa (atoms relaxed under strains of about 1%): C₁₁ = 350, C₁₂ = 65.5, C₄₄ = 127.", "A polycrystal, by Hill's mean: bulk modulus 160 GPa, shear modulus 133 GPa, Young's modulus 312 GPa, Poisson's ratio 0.18."]}, "run_times": {"this_calculation": ["Our DFT code, PBE relaxation in a fixed cell for the elastic constants, 2 runs (17 atoms, 10×10×10 k-mesh, 4 steps): 66 to 70 s each on 16 vCPUs (AMD EPYC)."]}}